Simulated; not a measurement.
{"material": "amorphous Hf₅₈Ge₃₀Si₁₂ oxide", "nominal_atomic_percent": {"Ge": 10.0, "Hf": 19.33, "O": 66.67, "Si": 4.0}, "how_its_cells_were_made": "The learned potential PET-MAD-S 1.6 cooled 6 melts of about 100 atoms (starting temperature 3800 to 4400 K) at 83 to 98 K/ps, with its pressure corrected to DFT's, to 45% of their starting temperature, and then to 300 K in a few ps. VASP, in r²SCAN+rVV10 without spin, then relaxed each glass's atoms and volume at 0 K. Springs kept the hot anions from pairing. So fast a quench leaves more disorder than a real glass has, and the composition may really crystallise or unmix.", "cell": "Number 2 of 6. One cell's values scatter about the glass's.", "atoms_in_the_cell": {"Ge": 10, "Hf": 19, "O": 66, "Si": 4}, "structure": {"method": "A learned potential's quench, last relaxed in r²SCAN+rVV10 by our DFT code.", "cubic_cell_side_angstrom": 11.101, "positions_angstrom": {"Ge": [[10.28, 1.24, 9.75], [10.08, 7.04, 6.17], [8.11, 6.37, 8.6], [8.3, 2.71, 4.19], [4.22, 6.49, 5.25], [0.04, 6.14, 3.64], [4.97, 10.8, 4.17], [11.01, 0.18, 4.38], [5.8, 2.18, 7.7], [6.92, 10.07, 1.38]], "Hf": [[0.5, 10.13, 7.22], [6.67, 4.78, 5.32], [4.54, 3.2, 3.32], [1.51, 4.75, 6.31], [10.57, 10.22, 1.64], [9.87, 6.48, 0.41], [3.26, 10.13, 0.7], [9.31, 9.35, 9.77], [6.83, 6.69, 2.17], [3.87, 10.57, 7.74], [2.6, 1.3, 5.19], [7.94, 10.2, 3.92], [5.72, 8.89, 9.82], [2.31, 2.37, 8.4], [1.68, 5.12, 10.12], [0.52, 2.9, 3.01], [6.8, 8.46, 6.67], [2.39, 8.9, 3.5], [8.43, 0.24, 6.95]], "O": [[9.16, 2.51, 10.11], [10.93, 8.52, 6.37], [5.34, 9.94, 0.68], [1.39, 9.78, 1.92], [10.14, 11.04, 10.91], [10.97, 5.73, 6.82], [4.73, 7.49, 10.74], [1.44, 3.12, 1.24], [2.53, 2.93, 6.4], [7.22, 8.63, 2.49], [8.69, 2.15, 7.62], [8.48, 10.77, 1.87], [7.91, 9.6, 8.23], [4.99, 6.11, 1.85], [6.42, 0.65, 7.11], [1.45, 10.44, 4.82], [10.34, 0.12, 6.06], [5.72, 3.56, 6.67], [8.33, 9.53, 5.8], [9.59, 3.04, 3.09], [3.37, 8.19, 1.76], [3.67, 10.48, 3.0], [8.02, 6.05, 0.76], [8.31, 4.67, 8.71], [1.98, 0.55, 7.28], [1.53, 4.21, 8.26], [9.26, 7.26, 9.55], [0.72, 4.63, 4.33], [6.12, 9.62, 4.94], [10.04, 9.91, 3.66], [1.25, 7.34, 3.81], [3.9, 7.96, 4.46], [8.4, 3.87, 5.51], [5.26, 9.13, 7.72], [6.65, 2.66, 9.17], [9.74, 6.76, 4.48], [2.72, 5.9, 0.52], [4.21, 1.56, 8.2], [2.59, 2.73, 3.67], [4.17, 3.0, 1.43], [4.2, 10.26, 9.71], [2.82, 0.94, 0.46], [6.63, 3.25, 3.74], [7.5, 9.4, 10.83], [10.08, 8.52, 0.56], [6.62, 7.25, 8.67], [5.81, 6.66, 6.05], [0.59, 1.82, 4.83], [2.9, 6.06, 6.29], [0.13, 9.02, 8.98], [6.31, 11.1, 2.92], [0.78, 1.7, 9.45], [10.73, 5.75, 2.04], [9.93, 11.08, 8.47], [2.11, 9.06, 10.6], [4.63, 1.5, 4.41], [8.25, 1.0, 4.77], [1.79, 6.84, 9.13], [8.42, 6.9, 6.88], [3.88, 10.75, 5.7], [2.89, 3.28, 10.21], [2.33, 9.17, 7.89], [7.26, 5.96, 3.83], [10.91, 5.18, 10.5], [4.62, 4.93, 4.43], [0.04, 0.88, 2.65]], "Si": [[3.9, 6.89, 0.93], [1.66, 8.42, 9.22], [8.21, 3.05, 8.87], [2.84, 2.55, 0.61]]}}, "density": {"method": "The volume that VASP's r²SCAN+rVV10 gave after the learned potential's quench.", "known_error": "It was 4% from the measured density (root mean square) in 45 oxide glasses and dense films.", "g_per_cm3": 6.42}, "thermal_conductivity": {"method": "Calculated by the harmonic theory of Allen and Feldman, in r²SCAN+rVV10 without spin, by our plane-wave PAW DFT code. That relaxed the cell's atoms again at its volume, to 0.003 eV/Å, and found its force constants by perturbation theory, at 500 eV and Γ. They were interpolated to 4×4×4 wavevectors, with the long-ranged forces of the Born charges. A mode's diffusivity sums its couplings to the others by the heat flux, and we gave that sum's delta function a Gaussian's standard deviation of 1.2 meV, which is four spacings of the lower half of the modes. The modes have Bose–Einstein statistics, and the structure is frozen at every temperature. Anharmonicity, the long free paths of sound waves, any electrons' heat and a film's interfaces are left out.", "known_error": "It usually reads low, and it failed its check on films. For about 55 bulk oxide glasses at room temperature, it gave a median 0.8 of the measured value, and 0.65 to 1.1 for eight in ten. About a quarter of those were measured as diffusivities, which we multiplied by our own heat capacities. For 19 oxide and nitride films the median was 0.8 too, but that range was 0.5 to 1.6, and it predicted the changes between one laboratory's films no better than assuming none. In–Zn and In–Ga–Zn oxides read 0.45 to 0.75, and no oxide of Hf or Zr could be checked. Other temperatures are nearly unchecked, and the cold values can be much lower still, as Si₃N₄'s was at 100 K.", "at_300_k_w_per_m_k": 0.615, "along_x_y_and_z_at_300_k_w_per_m_k": [0.657, 0.561, 0.628], "by_temperature_w_per_m_k": {"100 K": 0.331, "150 K": 0.437, "200 K": 0.515, "250 K": 0.573, "300 K": 0.615, "400 K": 0.672, "500 K": 0.705, "600 K": 0.726}}, "dielectric_response": {"method": "Perturbation theory in r²SCAN+rVV10 by our DFT code, on a shifted 2×2×2 mesh, with the ions' part from the harmonic modes at Γ. One soft mode can dominate that part in a cell.", "known_error": "These weren't themselves checked against measurements. In 356 oxide cells both constants were a median 2% above those of a method in VASP, whose static constant erred by about 25% against measured oxides. That one was 1.6 to 1.8 times too high for five of nine films with much La or Zr, and only 0.4 to 0.6 of the four highest measured constants, those of Nb₂O₅, SrTa₂O₆, LaLuO₃ and a bismuth borate.", "electronic_dielectric_constant": 3.42, "static_dielectric_constant": 10.8, "mean_born_charges_e": {"Ge": 3.57, "Hf": 4.72, "O": -2.12, "Si": 3.65}}, "run_times": ["r²SCAN+rVV10 relaxation, perturbation theory with a field and Allen–Feldman sums in our DFT code (99 atoms): 846 s on 16 vCPUs (AMD EPYC)."]}